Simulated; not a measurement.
{"formula": "LuPd2Sn", "space_group": "Fm-3m", "property": "Raman spectrum", "method": {"name": "harmonic modes at Γ, from force constants by perturbation theory in r²SCAN", "program": "Our DFT code, with our own scripts for the modes and their symmetries", "known_error": "In our tests on 8 metals, half of 23 measured Raman lines were met within 2.1%, but three were 13 to 15% off."}, "notes": ["The lines' areas aren't calculated.", "The k-points can move a metal's low modes far: in our tests a denser mesh raised one by half in one metal, and made a large imaginary one real in another.", "The values leave out spin–orbit coupling."], "caution": "Some of these results are doubtful; see the notes after them.", "structure": {"cell": {"a": 6.666}, "sites": [["Lu", "4a", 0, 0, 0], ["Pd", "8c", 0.25, 0.25, 0.25], ["Sn", "4b", 0.5, 0.5, 0.5]], "relaxed_in": "r²SCAN", "starting_structure": "a measured one from the Crystallography Open Database"}, "values": {"lines_allowed_by_symmetry": 1, "strongest_line_cm-1": 70, "strongest_line_percent_of_area": null, "strongest_line_efficiency_1e-9_per_cm_per_sr": null, "total_efficiency_1e-9_per_cm_per_sr": null, "lines": [{"frequency_cm-1": 70, "symmetry": "T2g", "kinetic_energy_and_motion": "Pd 100%"}], "optical_modes_by_where_symmetry_allows_them": {"Raman": "T2g", "infrared": "2T1u"}}, "ground_state": {"method": "r²SCAN", "program": "our DFT code", "energy_above_hull_meV_per_atom": 0, "magnetic_order": "none"}, "repeats": [{"of": "the Raman spectrum", "report": ["Where the record gives no value, any figure that this repeat has for it isn't a value either.", "The force constants were calculated again, by displacements in VASP with r²SCAN, on the first calculation's structure, with no atom relaxed again. The highest mode lies at 136 cm⁻¹. The line at 70 cm⁻¹ moves to 71."]}], "notes_on_the_results": {"notes": ["In r²SCAN the crystal has no gap, so any laser would be in resonance.", "A separate calculation of its harmonic spectrum, by frozen waves, found no imaginary mode at its own wavevectors."]}, "run_times": {"this_property": ["Our DFT code, r²SCAN DFPT Γ-point phonons with their ground state (4 atoms, 14×14×14 k-mesh): 3.3 min on 16 vCPUs (Intel Xeon)."]}}